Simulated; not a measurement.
{"formula": "NaErCl4", "space_group": "P2/c", "property": "lattice thermal conductivity", "of": {"temperature_K": 600}, "method": {"name": "the phonons' Boltzmann equation with three-phonon, four-phonon and isotope scattering, and wave-like tunnelling between branches, on forces from r²SCAN+rVV10", "program": "Our DFT code, phono3py 4.13 and FourPhonon 1.3, with our own scripts for the force constants", "known_error": "In our tests near 300 K, some in PBEsol, crystals that were too anharmonic for this method or had imaginary modes came out at 0.3 to 4 times the measured value."}, "notes": ["The crystal is taken as perfectly ordered, and any mixing of its elements on one kind of site, as in a solid solution, would usually lower the conductivity, and greatly if their masses differ widely.", "An element's sites are numbered in the order in which the structure lists them.", "Wavevectors q are in the reciprocal axes of the conventional cell.", "Our tests of these vibrations against measurement had no crystal with a partly filled 4f shell in the core.", "The remaining notes are on the crystal's structure and ground state.", "Er is calculated as trivalent, with its 4f electrons held in the core, so their moment and levels are left out. Its PAW file is pslibrary's, regenerated with an added f projector that was set by agreement with VASP.", "The gap in r²SCAN+rVV10 is usually too narrow, but the 4f levels that are left out, above all Pr's and Tb's, can really lie inside a wide gap, and make the real one narrower still."], "caution": "Some of these results are doubtful; see the notes after them.", "values": {"conductivity_W_per_m_K": null}, "structure": {"cell": {"a": 6.23, "b": 7.557, "c": 6.673, "beta": 91.43}, "sites": [["Na", "2e", 0, 0.1447, 0.25], ["Er", "2f", 0.5, 0.6568, 0.25], ["Cl", "4g", 0.2476, 0.1209, 0.59], ["Cl", "4g", 0.2693, 0.3958, 0.0699]], "relaxed_in": "r²SCAN+rVV10", "starting_structure": "a calculated one from the Materials Project"}, "ground_state": {"method": "r²SCAN+rVV10", "program": "our DFT code", "energy_above_hull_meV_per_atom": 3, "magnetic_order_without_4f_moments": "none"}, "notes_on_the_results": {"notes": ["The conductivity isn't settled, since in displacements as large as thermal motion's at 600 K the cubic forces are 36.3% of the harmonic ones, and we trust force constants of the lattice at rest only up to 30%. The fitted force constants give no imaginary phonon.", "Its phonons' widths are on average 15.1% of their frequencies, counting none as over 100%, where we trust this perturbation theory only up to 8%. Without four-phonon scattering, whose calculated rates are unsure once they are so high, the mean width would be 7.9%. The solution itself came to 0.57 W/(m K), as a mean over directions. That and the figures below may be far off, and count as no values. In our tests, crystals that were too anharmonic mostly came out at 0.4 to 0.9 times their measured conductivities, but CuI at 4 times. The force constants were fitted to the forces in 118 randomly displaced supercells, with Born charges found by perturbation theory in our DFT code with r²SCAN.", "By direction, the solution came to 0.51 W/(m K) along a, 0.54 along b and 0.67 along c, and its principal values are 0.49, 0.54 and 0.69. The lowest lies 19° from a.", "The heat capacity is 1.56 MJ/(m³ K). In displacements as large as classical thermal motion's, the cubic forces are 36% of the harmonic ones. The strongest bonds set that figure, which says little of a loosely held atom. Over all the modes, most of which carry little heat, the phonons' widths are on average 15.1% of their frequencies, and would be 7.9% without four-phonon scattering. Four-phonon collisions make 28% of the scattering of those that carry the heat.", "Half of the heat is carried by phonons below 26 cm⁻¹, and nine tenths below 102, in a spectrum that reaches 313 and whose widest gap runs from 137 to 153. Half is carried by free paths of over 8.3 nm, in modes that hold 0.69% of the heat capacity. Half is carried by phonons that are faster than 1.6 km/s, and half by those that live longer than 5.0 ps. These medians follow whichever modes still carry the heat, so more scattering can raise them.", "By frequency, in steps of 25 cm⁻¹ from zero, the shares of the heat are 48, 30, 6, 5, 4, 1, 0, 1 and 1%, with 4% above 225. By branch, counted from the lowest at each wavevector, the first 6 carry 32, 24, 21, 2, 1 and 1%, and the other 30 together 18%.", "These are the 8 modes with the largest shares of the heat on this mesh of 729 wavevectors, each with its number of equivalent wavevectors, its frequency, speed and lifetime, and their joint share: branch 3 at q = (0, 0, 1/9), ×2, 20 cm⁻¹, 3.7 km/s, 12 ps, 3.3%; branch 3 at q = (0, 1/9, 0), ×2, 16 cm⁻¹, 3.1 km/s, 17 ps, 2.7%; branch 3 at q = (1/9, 0, 0), ×2, 18 cm⁻¹, 3.1 km/s, 12 ps, 2.5%; branch 3 at q = (0, 1/9, 1/9), ×4, 25 cm⁻¹, 3.2 km/s, 6.7 ps, 2.2%; branch 1 at q = (0, 1/9, 0), ×2, 9 cm⁻¹, 1.7 km/s, 43 ps, 2.2%; branch 1 at q = (0, 1/9, 1/9), ×4, 12 cm⁻¹, 1.8 km/s, 20 ps, 2.1%; branch 3 at q = (1/9, 1/9, 0), ×4, 26 cm⁻¹, 3.1 km/s, 5.0 ps, 1.6%; branch 2 at q = (0, 0, 1/9), ×2, 10 cm⁻¹, 1.8 km/s, 26 ps, 1.6%. The modes nearest Γ also stand for the longer waves that the mesh misses, so their shares, and those of the lowest frequencies, depend on the mesh. The four-phonon rates are sampled at random, so the lifetime and share of a mode that is scattered mostly that way can be far off.", "It would be 26% higher without four-phonon scattering, the same with one isotope of each element, and the same by relaxation times. Tunnelling between modes gives 41% of it, or 0.23 W/(m K), which is left out of the shares of the heat above. Our own correction for the longest sound waves, which phono3py's mesh samples poorly, gives 8% of the conductivity. In grains of 100 nm, whose walls scatter every phonon, it is 0.52 W/(m K), or 91% as much. That includes 0.23 W/(m K) of tunnelling, which was calculated again with the walls' scattering added to the modes' widths. Of the heat in those grains, tunnelling aside, half is carried below 29 cm⁻¹ and nine tenths below 110, and the lowest three branches carry 74%. With tunnelling, the conductivity within such a grain is 0.47 W/(m K) along a, 0.49 along b and 0.61 along c. Tunnelling isn't calculated again for the mean values without four-phonon scattering and with one isotope of each element, but is held at 0.23 W/(m K).", "By the fitted force constants, the lowest optical mode at Γ is 50 cm⁻¹, with 92% of its kinetic energy on Cl (68% on Cl1 and 24% on Cl2); and the lowest mode of the waves that double the cell, at q = (1/2, 1/2, 0), is 29 cm⁻¹, moving the atoms mostly along b, with 64% of its kinetic energy on Er and 30% on Cl (17% on Cl2 and 13% on Cl1). Under 40 cm⁻¹ the fit can be off by tens of cm⁻¹, and can hide a weak instability. A mode can be low because its atoms are heavy, so these shares needn't show which atom is held most loosely.", "At 600 K its phonons are strongly damped. Heat then also shifts their frequencies, which is left out, and can change the value by a third or more. The 4f levels of Er, which scatter phonons and hold heat in a real crystal, are left out.", "A separate calculation of its harmonic spectrum, by frozen waves, found no imaginary mode at its own wavevectors."]}, "run_times": {"this_property": ["Drawing of randomly displaced supercells: 2 s on 4 vCPUs (AMD EPYC).", "Our DFT code, r²SCAN+rVV10 single point, 88 runs: from 9 s (60 atoms, 2 k-points) to 21 s (60 atoms, 2×2×2 k-mesh) on 16 vCPUs (AMD EPYC), summing to 17 min.", "Our DFT code, r²SCAN+rVV10 single point, 34 runs: from 14 s (48 atoms, 2 k-points) to 23 s (36 atoms, 4 k-points) on 4 vCPUs, summing to 9.8 min.", "Our DFT code, r²SCAN DFPT permittivity and Born charges with their ground state (12 atoms, 36 k-points, 4×4×4 k-mesh for the field's response in a reduced basis, 288-point k-mesh for the sum of the electric susceptibility): 91 s on 16 vCPUs (AMD EPYC).", "phono3py and FourPhonon, phonon Boltzmann transport with three-phonon scattering and randomly sampled four-phonon processes, after a fit of force constants to given forces (12 atoms, 729 three-phonon q-points): 9.4 min on 16 vCPUs (AMD EPYC).", "Together these used 8.1 vCPU-hours."]}}